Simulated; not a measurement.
{"formula": "MnH3C7O3", "space_group": "P-1", "property": "magnetic ground state among collinear orders", "method": {"name": "r²SCAN+rVV10", "program": "dft", "known_error": "On insulators without a U in our tests, it told rightly whether a magnet has a net moment or is an antiferromagnet in 124 of 135, missed measured ordered moments by 0.4 μB on average, and gave an order to 9 of 22 that really have none. Its competing phases and elements may have used any of our builds. Put on one zero, their energies agreed within 0.13 meV per atom in nine of ten, but about one magnetic run in fifty ended in another state."}, "notes": ["In a crystal of molecules, the gap in r²SCAN+rVV10 was typically 35 to 45% narrower than by G₀W₀ in our tests."], "values": {"magnetic_order": "none", "kind_of_order_is_decided_in_this_method": true, "net_moment_μB_per_formula_unit": 0.0}, "structure": {"cell": {"a": 6.597, "b": 6.837, "c": 8.13, "alpha": 74.3, "beta": 77.5, "gamma": 65.68}, "sites": [["Mn", "2i", 0.1694, 0.3657, 0.2203], ["H", "2i", 0.031, 0.0679, 0.1257], ["H", "2i", 0.2335, 0.7044, 0.637], ["H", "2i", 0.2655, 0.2878, 0.7358], ["C", "2i", 0.0114, 0.7605, 0.8817], ["C", "2i", 0.0492, 0.3919, 0.9766], ["C", "2i", 0.1552, 0.6368, 0.7567], ["C", "2i", 0.1692, 0.4163, 0.8063], ["C", "2i", 0.2116, 0.1896, 0.4228], ["C", "2i", 0.2458, 0.5574, 0.2784], ["C", "2i", 0.4442, 0.2121, 0.1338], ["O", "2i", 0.2375, 0.0705, 0.5549], ["O", "2i", 0.2918, 0.6802, 0.3214], ["O", "2i", 0.3823, 0.8887, 0.9281]], "relaxed_in": "r²SCAN+rVV10", "starting_structure": "a measured one from the Crystallography Open Database"}, "ground_state": {"method": "r²SCAN+rVV10", "program": "dft", "energy_above_hull_meV_per_atom": 383}, "notes_on_the_results": {"notes": ["Its volume ends 6% smaller than in the measured structure from which it began. The calculation leaves out thermal and zero-point expansion.", "No moments survive from a start with parallel spins."]}}